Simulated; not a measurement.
{"series": "Responses to fields and strains: Zn0.67Mg0.33O with 2n Na on cation sites and n anion vacancies, in a cell of 48 formula units, stress-free", "what_changes": "the number n", "about": "These values are gathered from the members' own records, and the series may have further members that aren't given here. A pair of members is compared in the methods that have both. The methods disagree on it if two put it in opposite orders, each by more than any stated margin, and it's otherwise too close to tell if one is within that margin. Signs are counted likewise. A percentage is null where the mean size is within the margin. Agreement between methods doesn't show that they're right.", "quantities": [{"quantity": "the wurtzite phase's static permittivity along c", "methods_and_checks": ["DFT, for one domain at 0 K, from structures that the learned potential PET-MAD proposed. Each functional has its own relaxations. Against measurements, the static permittivity of stress-free cells in r²SCAN+rVV10 had errors of +12 to +18% (2 values) in ZnO and its alloys."], "members": [{"member": "n = 0 (Zn32Mg16O48)", "r²SCAN+rVV10": 8.22, "r²SCAN": 8.32, "PBEsol": 9.02, "LDA": 8.49, "HSE06": 8.06}, {"member": "n = 1 (Zn30Mg16Na2O47)", "r²SCAN+rVV10": 8.41, "r²SCAN": 8.45, "PBEsol": 9.17, "LDA": 8.68, "HSE06": 8.12}, {"member": "n = 2 (Zn28Mg16Na4O46)", "r²SCAN+rVV10": 8.28, "r²SCAN": 8.25, "PBEsol": 9.0, "LDA": 8.56, "HSE06": 7.86}], "agreement": {"margin": 0.05, "all methods": {"on_each_member's_sign": {"agree": 3, "disagree": 0}, "on_each_pair's_order": {"agree": 2, "disagree": 1}}, "r²SCAN against r²SCAN+rVV10": {"on_each_member's_sign": {"agree": 3, "disagree": 0}, "on_each_pair's_order": {"agree": 2, "disagree": 1}, "mean_difference": 0.0367, "mean_absolute_difference_as_percent_of_the_mean_size": 0.7, "mean_absolute_difference_in_changes_between_members_as_percent_of_their_mean_size": 68.4}, "PBEsol against r²SCAN+rVV10": {"on_each_member's_sign": {"agree": 3, "disagree": 0}, "on_each_pair's_order": {"agree": 2, "disagree": 0, "too_close_to_tell": 1}, "mean_difference": 0.76, "mean_absolute_difference_as_percent_of_the_mean_size": 9.2, "mean_absolute_difference_in_changes_between_members_as_percent_of_their_mean_size": 42.1}, "LDA against r²SCAN+rVV10": {"on_each_member's_sign": {"agree": 3, "disagree": 0}, "on_each_pair's_order": {"agree": 3, "disagree": 0}, "mean_difference": 0.273, "mean_absolute_difference_as_percent_of_the_mean_size": 3.3, "mean_absolute_difference_in_changes_between_members_as_percent_of_their_mean_size": 5.3}, "HSE06 against r²SCAN+rVV10": {"on_each_member's_sign": {"agree": 3, "disagree": 0}, "on_each_pair's_order": {"agree": 2, "disagree": 1}, "mean_difference": -0.29, "mean_absolute_difference_as_percent_of_the_mean_size": 3.5, "mean_absolute_difference_in_changes_between_members_as_percent_of_their_mean_size": 136.8}}}, {"quantity": "the wurtzite phase's e33, in C/m²", "methods_and_checks": ["DFT, for one domain at 0 K, from structures that the learned potential PET-MAD proposed. Each functional has its own relaxations. Against measurements, the constants e of stress-free cells in r²SCAN+rVV10 had errors of +9 to +43% (3 values) in ZnO and its alloys."], "members": [{"member": "n = 0 (Zn32Mg16O48)", "r²SCAN+rVV10": 1.45, "r²SCAN": 1.39, "PBEsol": 1.38, "LDA": 1.45, "HSE06": 1.31}, {"member": "n = 1 (Zn30Mg16Na2O47)", "r²SCAN+rVV10": 1.54, "r²SCAN": 1.47, "PBEsol": 1.46, "LDA": 1.54, "HSE06": 1.38}, {"member": "n = 2 (Zn28Mg16Na4O46)", "r²SCAN+rVV10": 1.5, "r²SCAN": 1.41, "PBEsol": 1.42, "LDA": 1.52, "HSE06": 1.29}], "agreement": {"margin": 0.015, "all methods": {"on_each_member's_sign": {"agree": 3, "disagree": 0}, "on_each_pair's_order": {"agree": 2, "disagree": 1}}, "r²SCAN against r²SCAN+rVV10": {"on_each_member's_sign": {"agree": 3, "disagree": 0}, "on_each_pair's_order": {"agree": 3, "disagree": 0}, "mean_difference": -0.0733, "mean_absolute_difference_as_percent_of_the_mean_size": 4.9, "mean_absolute_difference_in_changes_between_members_as_percent_of_their_mean_size": 33.3}, "PBEsol against r²SCAN+rVV10": {"on_each_member's_sign": {"agree": 3, "disagree": 0}, "on_each_pair's_order": {"agree": 3, "disagree": 0}, "mean_difference": -0.0767, "mean_absolute_difference_as_percent_of_the_mean_size": 5.1, "mean_absolute_difference_in_changes_between_members_as_percent_of_their_mean_size": 11.1}, "LDA against r²SCAN+rVV10": {"on_each_member's_sign": {"agree": 3, "disagree": 0}, "on_each_pair's_order": {"agree": 3, "disagree": 0}, "mean_difference": 0.00667, "mean_absolute_difference_as_percent_of_the_mean_size": 0.4, "mean_absolute_difference_in_changes_between_members_as_percent_of_their_mean_size": 22.2}, "HSE06 against r²SCAN+rVV10": {"on_each_member's_sign": {"agree": 3, "disagree": 0}, "on_each_pair's_order": {"agree": 2, "disagree": 1}, "mean_difference": -0.17, "mean_absolute_difference_as_percent_of_the_mean_size": 11.4, "mean_absolute_difference_in_changes_between_members_as_percent_of_their_mean_size": 77.8}}}, {"quantity": "the wurtzite phase's d33 with its plane clamped, in pm/V", "methods_and_checks": ["DFT, for one domain at 0 K, from structures that the learned potential PET-MAD proposed. Each functional has its own relaxations. Against measurements, the constants d of stress-free cells in r²SCAN+rVV10 had errors of +71 to +122% (2 values) in ZnO and its alloys."], "members": [{"member": "n = 0 (Zn32Mg16O48)", "r²SCAN+rVV10": 7.35, "r²SCAN": 7.04, "PBEsol": 7.26, "LDA": 7.02, "HSE06": 6.65}, {"member": "n = 1 (Zn30Mg16Na2O47)", "r²SCAN+rVV10": 9.14, "r²SCAN": 8.65, "PBEsol": 8.94, "LDA": 8.72, "HSE06": 7.98}, {"member": "n = 2 (Zn28Mg16Na4O46)", "r²SCAN+rVV10": 10.13, "r²SCAN": 9.22, "PBEsol": 9.7, "LDA": 9.81, "HSE06": 8.17}], "agreement": {"margin": 0.05, "all methods": {"on_each_member's_sign": {"agree": 3, "disagree": 0}, "on_each_pair's_order": {"agree": 3, "disagree": 0}}, "r²SCAN against r²SCAN+rVV10": {"on_each_member's_sign": {"agree": 3, "disagree": 0}, "on_each_pair's_order": {"agree": 3, "disagree": 0}, "mean_difference": -0.57, "mean_absolute_difference_as_percent_of_the_mean_size": 6.4, "mean_absolute_difference_in_changes_between_members_as_percent_of_their_mean_size": 21.6}, "PBEsol against r²SCAN+rVV10": {"on_each_member's_sign": {"agree": 3, "disagree": 0}, "on_each_pair's_order": {"agree": 3, "disagree": 0}, "mean_difference": -0.24, "mean_absolute_difference_as_percent_of_the_mean_size": 2.7, "mean_absolute_difference_in_changes_between_members_as_percent_of_their_mean_size": 12.2}, "LDA against r²SCAN+rVV10": {"on_each_member's_sign": {"agree": 3, "disagree": 0}, "on_each_pair's_order": {"agree": 3, "disagree": 0}, "mean_difference": -0.357, "mean_absolute_difference_as_percent_of_the_mean_size": 4.0, "mean_absolute_difference_in_changes_between_members_as_percent_of_their_mean_size": 3.6}, "HSE06 against r²SCAN+rVV10": {"on_each_member's_sign": {"agree": 3, "disagree": 0}, "on_each_pair's_order": {"agree": 3, "disagree": 0}, "mean_difference": -1.27, "mean_absolute_difference_as_percent_of_the_mean_size": 14.4, "mean_absolute_difference_in_changes_between_members_as_percent_of_their_mean_size": 45.3}}}, {"quantity": "the wurtzite phase's thickness coupling kt², in %", "methods_and_checks": ["DFT, for one domain at 0 K, from structures that the learned potential PET-MAD proposed. Each functional has its own relaxations. This quantity wasn't checked against measurements in ZnO."], "members": [{"member": "n = 0 (Zn32Mg16O48)", "r²SCAN+rVV10": 12.8, "r²SCAN": 11.7, "PBEsol": 11.2, "LDA": 11.9, "HSE06": 10.9}, {"member": "n = 1 (Zn30Mg16Na2O47)", "r²SCAN+rVV10": 15.9, "r²SCAN": 14.5, "PBEsol": 13.9, "LDA": 14.9, "HSE06": 13.3}, {"member": "n = 2 (Zn28Mg16Na4O46)", "r²SCAN+rVV10": 17.2, "r²SCAN": 15.1, "PBEsol": 14.7, "LDA": 16.4, "HSE06": 13.2}], "agreement": {"margin": 0.15, "all methods": {"on_each_member's_sign": {"agree": 3, "disagree": 0}, "on_each_pair's_order": {"agree": 2, "disagree": 0, "too_close_to_tell": 1}}, "r²SCAN against r²SCAN+rVV10": {"on_each_member's_sign": {"agree": 3, "disagree": 0}, "on_each_pair's_order": {"agree": 3, "disagree": 0}, "mean_difference": -1.53, "mean_absolute_difference_as_percent_of_the_mean_size": 10.0, "mean_absolute_difference_in_changes_between_members_as_percent_of_their_mean_size": 22.7}, "PBEsol against r²SCAN+rVV10": {"on_each_member's_sign": {"agree": 3, "disagree": 0}, "on_each_pair's_order": {"agree": 3, "disagree": 0}, "mean_difference": -2.03, "mean_absolute_difference_as_percent_of_the_mean_size": 13.3, "mean_absolute_difference_in_changes_between_members_as_percent_of_their_mean_size": 20.5}, "LDA against r²SCAN+rVV10": {"on_each_member's_sign": {"agree": 3, "disagree": 0}, "on_each_pair's_order": {"agree": 3, "disagree": 0}, "mean_difference": -0.9, "mean_absolute_difference_as_percent_of_the_mean_size": 5.9, "mean_absolute_difference_in_changes_between_members_as_percent_of_their_mean_size": 4.5}, "HSE06 against r²SCAN+rVV10": {"on_each_member's_sign": {"agree": 3, "disagree": 0}, "on_each_pair's_order": {"agree": 2, "disagree": 0, "too_close_to_tell": 1}, "mean_difference": -2.83, "mean_absolute_difference_as_percent_of_the_mean_size": 18.5, "mean_absolute_difference_in_changes_between_members_as_percent_of_their_mean_size": 47.7}}}, {"quantity": "the wurtzite phase's C33, in GPa", "methods_and_checks": ["DFT, for one domain at 0 K, from structures that the learned potential PET-MAD proposed. Each functional has its own relaxations. Against measurements, the stiffness of stress-free cells in r²SCAN+rVV10 had errors of −19 to +14% (5 values) in ZnO and its alloys."], "members": [{"member": "n = 0 (Zn32Mg16O48)", "r²SCAN+rVV10": 197.0, "r²SCAN": 197.0, "PBEsol": 190.0, "LDA": 206.0, "HSE06": 198.0}, {"member": "n = 1 (Zn30Mg16Na2O47)", "r²SCAN+rVV10": 168.0, "r²SCAN": 170.0, "PBEsol": 164.0, "LDA": 177.0, "HSE06": 173.0}, {"member": "n = 2 (Zn28Mg16Na4O46)", "r²SCAN+rVV10": 148.0, "r²SCAN": 153.0, "PBEsol": 146.0, "LDA": 155.0, "HSE06": 158.0}], "agreement": {"margin": 1.5, "all methods": {"on_each_member's_sign": {"agree": 3, "disagree": 0}, "on_each_pair's_order": {"agree": 3, "disagree": 0}}, "r²SCAN against r²SCAN+rVV10": {"on_each_member's_sign": {"agree": 3, "disagree": 0}, "on_each_pair's_order": {"agree": 3, "disagree": 0}, "mean_difference": 2.33, "mean_absolute_difference_as_percent_of_the_mean_size": 1.4, "mean_absolute_difference_in_changes_between_members_as_percent_of_their_mean_size": 10.2}, "PBEsol against r²SCAN+rVV10": {"on_each_member's_sign": {"agree": 3, "disagree": 0}, "on_each_pair's_order": {"agree": 3, "disagree": 0}, "mean_difference": -4.33, "mean_absolute_difference_as_percent_of_the_mean_size": 2.5, "mean_absolute_difference_in_changes_between_members_as_percent_of_their_mean_size": 10.2}, "LDA against r²SCAN+rVV10": {"on_each_member's_sign": {"agree": 3, "disagree": 0}, "on_each_pair's_order": {"agree": 3, "disagree": 0}, "mean_difference": 8.33, "mean_absolute_difference_as_percent_of_the_mean_size": 4.9, "mean_absolute_difference_in_changes_between_members_as_percent_of_their_mean_size": 4.1}, "HSE06 against r²SCAN+rVV10": {"on_each_member's_sign": {"agree": 3, "disagree": 0}, "on_each_pair's_order": {"agree": 3, "disagree": 0}, "mean_difference": 5.33, "mean_absolute_difference_as_percent_of_the_mean_size": 3.1, "mean_absolute_difference_in_changes_between_members_as_percent_of_their_mean_size": 18.4}}}]}